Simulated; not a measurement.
{"formula": "Ba2ZrSnO6", "space_group": "Fm-3m", "property": "vacancy", "of": {"defect": "O vacancy", "charge": 0}, "method": {"name": "r²SCAN supercell, relaxed in a fixed cell", "program": "dft", "known_error": "In 25 pure metals the vacancy's energy was 0.3 eV from the measured one on average and up to 1.1 eV off, and O's in twelve oxides 0.8 eV and up to 1.9; no alloy or metallic compound was checked, and of magnetic compounds only two oxides, whose O vacancies were 0.3 and 0.9 eV too high."}, "notes": ["It is in a supercell of 60 atoms that repeats every 10.2 Å.", "In the compound the chemical potential of O is at most its element's, and wherever it is lower, the vacancy costs less by as much.", "Only the neutral defect was calculated, though in a crystal with a gap a charged one may cost less.", "The values leave out spin–orbit coupling.", "The remaining notes are on the crystal's structure and ground state.", "The gap in r²SCAN is typically 20 to 30% too narrow, by our tests."], "structure": {"cell": {"a": 8.332}, "sites": [["Ba", "8c", 0.25, 0.25, 0.25], ["Zr", "4a", 0, 0, 0], ["Sn", "4b", 0.5, 0.5, 0.5], ["O", "24e", 0.2514, 0, 0]], "relaxed_in": "r²SCAN", "starting_structure": "a calculated one from the Materials Project"}, "values": {"formation_energy_with_its_atom_put_in_its_element_eV": 5.15, "the_same_with_no_atom_moved_eV": 5.96, "element_as": "O₂ molecules", "change_of_net_moment_muB": 0.0}, "ground_state": {"method": "r²SCAN", "program": "dft", "energy_above_hull_meV_per_atom": 0, "magnetic_order": "none"}, "notes_on_the_results": {"notes": ["Relaxing moves the nearest atoms: 1 Sn by 0.27 Å inwards; 1 Zr by 0.12 Å outwards.", "The crystal's gap in r²SCAN is 4.79 eV, and the vacancy leaves 2.0 electrons in it, about 1.5 eV above the valence band.", "A learned potential (PET-OMat) gave DFT its first guess, and found no other low minimum by pushing the atoms around this vacancy."]}, "run_times": {"this_property": ["The learned potential PET-OMat, relaxations of a supercell with a vacancy (59 atoms, 1 defect position): 38 s on 16 vCPUs (AMD EPYC).", "r²SCAN relaxation in a fixed cell, 2 runs (8 k-points): 18 s (60 atoms, 5 steps) and 25 s (59 atoms, 7 steps) on 16 vCPUs (AMD EPYC).", "r²SCAN single point, 3 runs (59 atoms): from 22 s to 24 s (both of those: 8 k-points, spin-polarised) on 16 vCPUs (AMD EPYC), summing to 68 s.", "r²SCAN single point, 3 runs: from 7 s (10 atoms, 48 k-points) to 36 s (59 atoms, 8 k-points) on 4 vCPUs (Intel Xeon), summing to 55 s.", "Together these used 43 vCPU-minutes.", "Its runs, timed or not, include those on the perfect crystal, but not any shared ones behind its element's energy."]}}